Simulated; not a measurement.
{"formula": "SrNiGa6", "space_group": "P4/mmm", "property": "electric field gradients and quadrupole couplings", "method": {"name": "r²SCAN", "program": "our DFT code", "known_error": "In our tests on 74 crystals, 83 quadrupole couplings of various elements lay typically 10% from the measured ones, and within 25% four times in five, though small ones can be far off."}, "notes": ["The gradients are for atoms at rest. Vzz is the tensor's principal value of largest size. A coupling is the size of eQVzz/h, for the isotope's tabulated quadrupole moment Q (Stone, IAEA, INDC(NDS)-0833, 2021). A site's number counts its element's sites in the structure's order.", "The gradient at Ni is less sure than the known error says. In our repeats of gradients over 0.3 × 10²¹ V/m² that passed our other checks, our DFT code's and VASP's sizes differed by over a quarter at 17 of 48 sites of Ni and 12 of 44 of Ir, against 4% of all others."], "caution": "Some of these results are doubtful; see the notes after them.", "values": {"sites": {"Sr": {"Vzz_1e21_V_per_m2": 2.77, "asymmetry": 0.0, "isotope": "87Sr", "quadrupole_coupling_size_MHz": 20.5, "highest_NQR_line_MHz": 3.41}, "Ni": {"Vzz_1e21_V_per_m2": -1.44, "asymmetry": 0.0, "isotope": "61Ni", "quadrupole_coupling_size_MHz": 5.65, "highest_NQR_line_MHz": 2.82}, "Ga1": {"Vzz_1e21_V_per_m2": -1.6, "asymmetry": 0.0, "Vzz_axis": "along c (towards a neighbouring Ga)", "isotope": "69Ga", "quadrupole_coupling_size_MHz": 6.62, "highest_NQR_line_MHz": 3.31}, "Ga2": {"Vzz_1e21_V_per_m2": 6.53, "asymmetry": 0.23, "Vzz_axis": "at right angles to c", "isotope": "69Ga", "quadrupole_coupling_size_MHz": 27.0, "highest_NQR_line_MHz": 13.6}}}, "structure": {"cell": {"a": 4.271, "c": 8.014}, "sites": [["Sr", "1a", 0, 0, 0], ["Ni", "1b", 0, 0, 0.5], ["Ga", "2h", 0.5, 0.5, 0.1546], ["Ga", "4i", 0, 0.5, 0.3392]], "relaxed_in": "r²SCAN", "starting_structure": "a calculated one from the Open Quantum Materials Database"}, "ground_state": {"method": "r²SCAN", "program": "our DFT code", "energy_above_hull_meV_per_atom": 21, "magnetic_order": "none"}, "notes_on_the_results": {"notes": ["By Löwdin's projections, Ga1's p orbital along the axis of Vzz holds 0.75 electrons, and the two across it 0.75 each on average; Ga2's p orbital along the axis of Vzz holds 0.58 electrons, and the two across it 0.75 each on average. These counts move charge from anions to cations, so they compare only between sites with like neighbours, and to about 0.03 electron. In our tests an imbalance of under 0.2 electron followed the gradient poorly.", "At Sr and Ni, a coarser mesh of k-points may change the gradient by up to a quarter, or by 0.04 × 10²¹ V/m² where it is small."]}, "run_times": {"this_property": ["Our DFT code, r²SCAN single point with electric field gradients (8 atoms, 2,700 k-points): 14 s on 16 vCPUs (AMD EPYC).", "Our DFT code, r²SCAN single point with electric field gradients (8 atoms, 1,280 k-points): 26 s on 4 vCPUs (AMD EPYC).", "Our DFT code, r²SCAN single point (8 atoms, 576 k-points): 28 s on 4 vCPUs (AMD EPYC).", "Together these used 7.3 vCPU-minutes."]}}